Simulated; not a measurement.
{"formula": "Ba2Cd3In", "space_group": "Cm", "property": "optical response and colour of a metal", "method": {"name": "r²SCAN", "program": "dft", "known_error": "In our tests on 21 metals, its reflectance near 633 nm missed the measured one by 4 percentage points in the median, but by 19 to 28 in copper, TiN and AuAl₂, and in an earlier test by 38 in VN."}, "notes": ["The spectrum is that of independent particles, without local fields or spin–orbit coupling. The free electrons' damping isn't calculated, but taken as 0.1 eV. The transitions between bands are smeared by 0.1 eV, and their lifetimes, which would smooth peaks and dips, are left out.", "A reflectance is a flat surface's at normal incidence, and the colour is that of its mirror reflection in daylight. They and ε are means over polarisations. The film is free-standing and has that mean ε, and the sunlight is AM1.5G. The sphere is far smaller than the wavelength, and a value for a range is a mean over photon energy. The dip is the lowest clear local minimum from 390 to 750 nm, and its place is only rough.", "The lowest plasmon is taken as the first energy at which ε₁ rises through zero with an ε₂ under 2, or under 5 if that zero is sharp. The strongest peak of energy loss can lie far higher. Over 8 eV ε₁ often grazes zero, so the plasmon can be many eV wide, and another zero could have counted. Its energy hasn't been tested against measurement."], "values": {"unscreened_plasma_energy_of_free_electrons_eV": 2.75, "least_unscreened_plasma_energy_over_polarisations_eV": 2.25, "polarisation_of_plasmon_and_onset": "in the direction in which the crystal conducts best", "lowest_plasmon_eV": 8.35, "interband_onset_eV": null, "reflectance_percent": {"450 nm": 48, "550 nm": 53, "633 nm": 59, "650 nm": 58}, "permittivity_at_633_nm": {"ε1": -5.8, "ε2": 17}, "dip_in_reflectance": {"wavelength_nm": 500, "reflectance_percent": 47}, "interband_ε2": {"0.5 eV": 63, "0.75 eV": 49, "1 eV": 27, "1.25 eV": 22, "1.5 eV": 24, "2 eV": 16, "3 eV": 11, "5 eV": 3.4}, "plasmonic_quality_−ε1/ε2_at_633_nm": 0.33, "colour_CIELAB": {"L*": 78, "a*": 5, "b*": 6, "C*": 7}, "sunlight_absorbed_by_an_opaque_piece_percent": 42, "daylight_through_a_10_nm_film_percent": 34, "width_of_hyperbolic_range_eV": 0.0, "absorption_of_a_small_sphere_in_water_um2_per_um3": {"400 to 700 nm": 21, "700 to 1350 nm": 5.9}, "mean_interband_ε2_from_800_to_2500_nm": 34}, "structure": {"cell": {"a": 12.185, "b": 5.196, "c": 8.548, "beta": 134.18}, "sites": [["Ba", "2a", 0, 0, 0], ["Ba", "2a", 0.0921, 0, 0.5982], ["Cd", "2a", 0.3784, 0, 0.562], ["Cd", "2a", 0.7062, 0, 0.4046], ["Cd", "2a", 0.7101, 0, 0.0166], ["In", "2a", 0.3814, 0, 0.1987]], "relaxed_in": "r²SCAN", "starting_structure": "a calculated one from the Open Quantum Materials Database"}, "ground_state": {"method": "r²SCAN", "program": "dft", "energy_above_hull_meV_per_atom": 2, "magnetic_order": "none"}, "notes_on_the_results": {"notes": ["The free electrons' plasma energy is 2.75 eV (3.1 along b, 2.9 nearly perpendicular to the bc plane and 2.2 at 5° from c). The plasmon is given for light polarised in the direction in which the crystal conducts best. That polarisation's ε₁ first rises through zero at 0.36 eV, but with an ε₂ of 77 that is too damped to count as a plasmon. The lowest zero that is sharp, or has little loss, is the plasmon at 8.35 eV.", "For light polarised in the direction in which the crystal conducts best, the ε₂ of the transitions between bands is already over 1 at 0.3 eV, the lowest energy that is looked at, so no onset is given. A clear window, in which it stays under 1 just above the plasmon, is looked for only where the plasmon lies under 5 eV.", "At 633 nm, depending on the polarisation, the reflectance runs from 57 to 61%, a contrast of 5 points by the unrounded values.", "The absorption of a small sphere of it in water has no strong, clear peak between 0.5 and 5 eV, but rises to 145 μm² per μm³ by 5 eV. The sphere's plasmon needs ε₁ near −3.5 and a small ε₂.", "From 0.70 eV to 1.58 eV, ε₁ is negative for one polarisation and positive for another, and that is the widest of several such stretches. But to count as hyperbolic it has to be larger in size than ε₂ in both, and no such range is 0.05 eV wide. Within that stretch it comes nearest at 1.20 eV, where ε is −12 + 25i along b and 9.7 + 22i at 9° from c."]}, "run_times": {"this_property": ["r²SCAN single point with independent-particle optics (6 atoms, 320 k-points, 80-point k-mesh for the optics, 111 bands, k·p interpolation between the k-points): 3.2 min on 4 vCPUs (Intel Xeon)."]}}